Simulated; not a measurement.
{"formula": "LiAgS", "space_group": "Cmme", "property": "spin–orbit splittings at the band edges", "method": {"name": "r²SCAN with spin–orbit coupling", "program": "dft", "known_error": "In our tests on 11 semiconductors with no atom heavier than tellurium, r²SCAN's split-off energies were typically 5% under the measured ones (in Carrier and Wei, arXiv:cond-mat/0403409), while its gaps are usually too narrow, and its spin splittings have had only one test against measurement (Sakano et al., arXiv:1205.3005)."}, "notes": ["The bands, and so the gap, were made self-consistent with spin–orbit coupling, with no atom moved.", "The crystal has an inversion, which with time reversal keeps every level twofold, so no band's spins are split.", "Coordinates of k are in the reciprocal axes of the conventional cell.", "The remaining notes are on the crystal's structure and ground state.", "r²SCAN puts Cu's and Ag's filled d levels too high, so such a compound's gap is typically 0.6 to 1.1 eV too narrow, and can close."], "structure": {"cell": {"a": 5.965, "b": 6.319, "c": 6.062}, "sites": [["Li", "4a", 0.25, 0, 0], ["Ag", "4f", 0.25, 0.25, 0.5], ["S", "4g", 0, 0.25, 0.1905]], "relaxed_in": "r²SCAN", "starting_structure": "a calculated one from the Open Quantum Materials Database"}, "values": {"r²SCAN_gap_without_the_coupling_eV": 2.12, "r²SCAN_gap_with_the_coupling_eV": 2.11, "valence_top_at": "zone-boundary point k = (0, 0, 0.5)", "conduction_bottom_at": "zone-boundary point k = (0, 1, 0)", "valence_spin_splitting_meV": 0, "valence_spin_splitting_coefficient_α_eV_Å": 0, "conduction_spin_splitting_meV": 0, "conduction_spin_splitting_coefficient_α_eV_Å": 0}, "ground_state": {"method": "r²SCAN", "program": "dft", "energy_above_hull_meV_per_atom": 0, "magnetic_order": "none"}, "notes_on_the_results": {"notes": ["Without the coupling, neither edge is a threefold level that lies clear of the other bands, so no split-off energy is given."]}, "run_times": {"this_property": ["r²SCAN+SOC single point with band energies (6 atoms, 96 k-points, with a search for the band edges over many further k-points): 8 s on 16 vCPUs (AMD EPYC)."]}}